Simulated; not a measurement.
{"formula": "Sr2Zn2Ga3", "space_group": "C2/m", "property": "relaxed structure and formation energy", "method": {"name": "r²SCAN", "program": "dft", "known_error": "On alloys and other crystals with few anions or none in our tests, it missed measured formation enthalpies by 0.05 eV per atom and volumes by 1.5% on average. Its competing phases and elements may have used any of our builds. Put on one zero, their energies agreed within 0.13 meV per atom in nine of ten, but about one magnetic run in fifty ended in another state."}, "notes": ["A learned potential took the relaxation's first steps, and DFT finished it. No distortion of lower symmetry was looked for, except any that an order of spins or orbitals brings, so the crystal may be unstable against one.", "The hull is built from a list of measured and predicted phases of these elements, in the same method. Most of those were relaxed by a learned potential and then loosely by DFT, which in a few left the potential's cell as it was.", "The states at the Fermi level are averaged over about 0.1 eV.", "A label such as Ga1 counts that element's sites, in the structure's order.", "The formation energy is relative to fcc Sr (ferromagnetic in r²SCAN, unlike the real metal; the moments lower that metal by about 8 meV per Sr atom), hcp Zn and α-Ga.", "Our list of phases has no other structure of this formula, so none was compared."], "values": {"formation_energy_eV_per_atom": -0.361, "energy_above_hull_meV_per_atom": 118, "cohesive_energy_eV_per_atom": 2.51, "band_gap_eV": 0.0, "states_at_fermi_level_per_eV_per_atom": 0.48, "unenhanced_sommerfeld_coefficient_mJ_per_K2_per_mol_of_atoms": 1.13, "density_g_per_cm3": 5.02, "volume_Å3_per_atom": 24.33, "magnetic_order": "none", "dimensions_of_bonding": 3, "is_polar": false, "nearest_neighbours_Å": {"Ga–Ga": 2.54, "Zn–Ga": 2.54, "Sr–Ga": 3.26}, "neighbours": {"Sr": "7 Ga at 3.26 to 3.67 Å and 5 Zn at 3.35 to 3.59 Å", "Zn": "4 Ga (2 at 2.54 and 2 at 2.66 Å), 1 Zn at 3.17 Å and 5 Sr at 3.35 to 3.59 Å", "Ga1": "2 Ga at 2.56 Å, 4 Zn at 2.66 Å and 4 Sr at 3.67 Å", "Ga2": "2 Ga at 2.54 and 2.56 Å, 2 Zn at 2.54 Å and 5 Sr (2 at 3.26, 1 at 3.29 and 2 at 3.54 Å)"}, "lowest_mixture_of_other_formulas": [{"formula": "SrGa2", "space_group": "P6/mmm", "share_of_atoms": 0.571, "formation_energy_eV_per_atom": -0.602, "structure_is_from": "the Materials Project"}, {"formula": "SrZn5", "space_group": "Pnma", "share_of_atoms": 0.286, "formation_energy_eV_per_atom": -0.26, "structure_is_from": "the Materials Project"}, {"formula": "SrZnGa", "space_group": "Imm2", "share_of_atoms": 0.143, "formation_energy_eV_per_atom": -0.426, "structure_is_from": "OQMD"}], "energy_above_that_mixture_meV_per_atom": 118}, "structure": {"cell": {"a": 11.922, "b": 4.265, "c": 6.793, "beta": 99.57}, "sites": [["Sr", "4i", 0.3296, 0, 0.2766], ["Zn", "4i", 0.4017, 0, 0.8113], ["Ga", "2a", 0, 0, 0], ["Ga", "4i", 0.0691, 0, 0.3769]], "relaxed_in": "r²SCAN", "before_relaxation": {"source": "a calculated one from the Alexandria database", "space_group": "C2/m", "cell": {"a": 11.909, "b": 4.322, "c": 6.895, "beta": 99.97}, "sites": [["Sr", "4i", 0.3311, 0, 0.2737], ["Zn", "4i", 0.3976, 0, 0.809], ["Ga", "2a", 0, 0, 0], ["Ga", "4i", 0.0712, 0, 0.38]]}}, "notes_on_the_results": {"notes": ["No moments survive from a start with parallel spins."]}, "run_times": {"relaxation_and_ground_state": ["The learned potential PET-MAD, first guess at the structure, which DFT may not use (7 atoms): 17 s on 4 vCPUs (AMD EPYC).", "r²SCAN single point, 3 runs (7 atoms): from 13 s (216 k-points, light settings) to 25 s (216 k-points, spin-polarised, light settings) on 4 vCPUs (Intel Xeon), summing to 60 s.", "r²SCAN single point (7 atoms, 576 k-points): 13 s on 16 vCPUs (Intel Xeon).", "r²SCAN relaxation, 2 runs (7 atoms): 17 s (240 k-points, 7 steps) and 30 s (576 k-points, 5 steps) on 16 vCPUs (Intel Xeon).", "r²SCAN single point with band energies (7 atoms, 288 k-points, bands at 424 k-points): 16 s on 16 vCPUs (Intel Xeon).", "Together these used 25 vCPU-minutes."]}}